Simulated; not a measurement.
{"formula": "Cr2OCl2", "space_group": "Fddd", "property": "magnetic ground state among collinear orders", "method": {"name": "r²SCAN+U (U = 1 eV on Cr)", "program": "dft", "known_error": "On oxides and halides with a U in our tests, it told rightly whether a magnet has a net moment or is an antiferromagnet in 158 of 184, missed measured ordered moments by 0.3 μB on average, and gave an order to 10 of 11 that really have none. Its competing phases and elements may have used any of our builds. Put on one zero, their energies agreed within 0.13 meV per atom in nine of ten, but about one magnetic run in fifty ended in another state."}, "notes": ["The moments are spins alone, and a site's is that within a sphere whose radius is about 0.4 of its atom's shortest bond.", "In our tests on five chlorides and bromides, the gap in r²SCAN with a U was up to 1.5 eV too narrow."], "caution": "Some of these results are doubtful; see the notes after them.", "structure": {"origin_choice": 2, "cell": {"a": 7.341, "b": 10.218, "c": 10.058}, "sites": [["Cr", "16c", 0, 0, 0], ["O", "8a", 0.125, 0.125, 0.125], ["Cl", "16g", 0.125, 0.125, 0.4294]], "relaxed_in": "r²SCAN+U (U = 1 eV on Cr)", "starting_structure": "a calculated one from the Open Quantum Materials Database"}, "values": {"magnetic_order": "antiferromagnetic", "kind_of_order_is_decided_in_this_method": true, "net_moment_μB_per_formula_unit": 0.0, "site_moments_μB": {"Cr": [3.06, -3.06]}, "list_of_orders": [{"order": "the ground state's order (spins opposed in all of the Cr–Cr pairs at 3.11 Å, all at 3.15 Å, none at 5.13 Å and all at 6.07 Å)", "energy_meV_per_magnetic_atom": -45}, {"order": "spins opposed in none of the Cr–Cr pairs at 3.11 Å, all at 3.15 Å, all at 5.13 Å and all at 6.07 Å", "energy_meV_per_magnetic_atom": -9.4}, {"order": "spins opposed in all of the Cr–Cr pairs at 3.11 Å, none at 3.15 Å, all at 5.13 Å and none at 6.07 Å", "energy_meV_per_magnetic_atom": -7.6}, {"order": "spins opposed in none of the Cr–Cr pairs at 3.11 Å, half at 3.15 Å, half at 5.13 Å and half at 6.07 Å", "energy_meV_per_magnetic_atom": -4.6}, {"order": "parallel spins", "energy_meV_per_magnetic_atom": 0}]}, "ground_state": {"method": "r²SCAN+U", "program": "dft", "energy_above_hull_meV_per_atom": 51}, "notes_on_the_results": {"notes": ["By their coarse meshes of k-points, the list's energies can be several meV off.", "The lowest calculated mixture of competing phases rests on the fitted energy of Cr, with which that metal's compounds are usually off by 0.1 eV for each of its atoms, and seldom by over 0.3. Alloys and other metal-rich compounds of Cr are left out in r²SCAN+U, and one of them might lower the mixture.", "Spins are opposed in all of the Cr–Cr pairs at 3.11 Å and in all at 3.15 Å. The spins form alternating (100) layers, 1.8 Å apart. The pairs that Cl bridges at over 140° are Cr–Cl–Cr at 6.07 Å (154°), all opposed.", "This is the lowest state found from 17 collinear starts. The list's distances and energies, per Cr, are from rougher runs with fewer k-points, on one structure close to the final one. With the two compared states relaxed and with the full k-points, this state lies 39 meV per Cr below parallel spins. The list leaves out further states, from −4.4 up.", "The electrons with a U may settle in several states, and this is the lowest that a search found in this cell."]}}